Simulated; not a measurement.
{"formula": "Bi(BF4)3", "space_group": "P6_3/m", "property": "Seebeck coefficient against doping and temperature", "of": {"carriers": "holes"}, "method": {"name": "Boltzmann equation at a constant relaxation time, on r²SCAN's bands with spin–orbit coupling", "program": "The DFT code and BoltzTraP2 26.3.1", "known_error": "In our only tests with gaps over 1 eV in r²SCAN, on three oxides and TiCoSb, whose gaps reach 2.2 eV, it fell short of all 14 measured coefficients, typically by a third."}, "notes": ["BoltzTraP2 interpolated the bands from 20 k-points that symmetry leaves distinct, and misses further points near the edges by about 1 meV.", "Each mass is that of one parabolic band with as many holes and the same conductivity or Seebeck coefficient.", "While one sign of carrier conducts, the coefficient depends on how the relaxation time changes with energy, and not on its length. The second set of values has scattering in proportion to the density of states, which in doped crystals missed measurements by more, nearly always falling short, and sometimes had the wrong sign.", "Doping only moves the Fermi level in the static crystal's bands, which is crude at 10²¹ per cm³. Phonon drag and polarons are left out, and whether the crystal can be so doped or so heated isn't calculated.", "The remaining notes are on the crystal's structure and ground state.", "Without spin–orbit coupling, the gap in r²SCAN of a compound of Pb, Bi or Po can be far wider than the real one, as it is in PbTe and Bi₂Te₃.", "With spin–orbit coupling a gap in r²SCAN is usually too narrow, so it needn't be nearer the real one than the gap without."], "caution": "Some of these results are doubtful; see the notes after them.", "structure": {"cell": {"a": 8.947, "c": 5.754}, "sites": [["Bi", "2c", "1/3", "2/3", 0.25], ["B", "6h", 0.3836, 0.0923, 0.25], ["F", "6h", 0.0245, 0.4738, 0.25], ["F", "6h", 0.2123, 0.0115, 0.25], ["F", "12i", 0.2018, 0.7456, 0.5515]], "relaxed_in": "r²SCAN", "starting_structure": "a guess, made by putting other elements into another crystal's structure, and relaxing or resizing it with learned potentials"}, "values": {"net_doping_per_cm3": [1e+18, 1e+19, 1e+20, 1e+21], "seebeck_coefficient_microvolt_per_K": {"300 K": [781, 583, 384, 178], "600 K": [812, 613, 415, 213], "900 K": [844, 646, 447, 247]}, "seebeck_coefficient_with_scattering_by_density_of_states_microvolt_per_K": {"300 K": [792, 593, 394, 187], "600 K": [812, 614, 415, 212], "900 K": [842, 644, 445, 245]}, "seebeck_coefficient_by_axis_microvolt_per_K": {"a": {"300 K": [779, 581, 382, 178], "600 K": [850, 652, 454, 258], "900 K": [912, 714, 516, 320]}, "c": {"300 K": [782, 583, 384, 178], "600 K": [809, 611, 412, 210], "900 K": [838, 640, 441, 241]}}, "conductivity_over_relaxation_time_1e18_per_ohm_m_s": {"300 K": [0.0022, 0.022, 0.22, 2.1], "600 K": [0.0012, 0.012, 0.12, 1.1], "900 K": [0.00069, 0.0069, 0.069, 0.64]}, "conductivity_over_relaxation_time_by_axis_1e18_per_ohm_m_s": {"a": {"300 K": [0.00018, 0.0018, 0.018, 0.17], "600 K": [0.00011, 0.0011, 0.011, 0.11], "900 K": [8.4e-05, 0.00084, 0.0083, 0.081]}, "c": {"300 K": [0.0063, 0.063, 0.63, 6.0], "600 K": [0.0035, 0.035, 0.34, 3.1], "900 K": [0.0019, 0.019, 0.19, 1.8]}}, "fermi_level_below_the_valence_band_top_eV": {"300 K": [-0.2, -0.14, -0.08, -0.01], "600 K": [-0.43, -0.32, -0.2, -0.07], "900 K": [-0.69, -0.52, -0.34, -0.15]}, "conductivity_mass_in_electron_masses": {"300 K": [13, 13, 13, 13], "600 K": [23, 23, 23, 25], "900 K": [41, 41, 41, 44]}, "seebeck_mass_in_electron_masses": {"300 K": [9.3, 9.3, 9.2, 7.9], "600 K": [5.9, 5.9, 5.8, 5.4], "900 K": [5.0, 5.0, 5.0, 4.8]}, "highest_power_factor_over_relaxation_time_1e10_W_per_m_K2_s": {"300 K": 6.8, "600 K": 5.1, "900 K": 3.9}, "doping_at_that_power_factor_per_cm3": {"300 K": 8e+20, "600 K": 1e+21, "900 K": 1e+21}, "seebeck_coefficient_at_that_power_factor_microvolt_per_K": {"300 K": 199, "600 K": 213, "900 K": 247}, "gap_of_these_bands_eV": 5.13}, "ground_state": {"method": "r²SCAN", "program": "dft", "energy_above_hull_meV_per_atom": 0, "magnetic_order": "none"}, "notes_on_the_results": {"notes": ["The holes are so heavy that they may hop rather than move in bands, which the calculation assumes.", "The bands have a gap of 5.13 eV, against a gap of 6.76 eV without spin–orbit coupling.", "Within 0.3 eV of their top, the valence bands have maxima at A (one valley), at H (one valley), at H (one valley, 0.14 eV lower), at L (one valley, 0.14 eV lower) and further off at other points. Valleys with a barrier of under 15 meV between them count as one.", "The values without an axis are for grains of all orientations side by side. It can conduct under 5% as well in the plane of a and b as it does at best, so the coefficient there is of little use.", "The highest power factor is sought among the dopings of 10¹⁷ to 10²¹ per cm³ that give the coefficient the carriers' own sign, and leave the Fermi level within 0.5 eV of the gap. At 600 and 900 K it is still rising at one of those limits."]}, "run_times": {"this_property": ["r²SCAN+SOC single point with band energies, 2 runs (32 atoms, 36 k-points): 39 s (bands at 20 k-points) and 75 s (bands at 40 k-points) on 16 vCPUs.", "BoltzTraP2, band interpolation and Boltzmann transport (32 atoms, 21 bands, 20 irreducible k-points): 5 s on 4 vCPUs (AMD EPYC).", "BoltzTraP2, band interpolation and search for valleys (32 atoms, 21 bands, 20 irreducible k-points): 2 s on 4 vCPUs (AMD EPYC).", "Together these used 31 vCPU-minutes."]}}